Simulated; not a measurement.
{"formula": "Y3Mg3IrCuGa", "space_group": "P-6", "property": "plasma frequency and Fermi velocity", "method": {"name": "r²SCAN", "program": "The DFT code and BoltzTraP2 26.3.1", "known_error": "In our tests on 28 metals, its plasma frequencies missed the measured ones by 13% in the median and were mostly too high, most of all in the magnets Fe and FeSn, at 1.7 and 2.6 times the measured."}, "notes": ["BoltzTraP2 interpolated the bands from 126 irreducible k-points. The sums over the Fermi surface are at 300 K, without spin–orbit coupling. The plasma frequency is Drude's, unscreened. All electrons are taken to have one mean free path λ, which isn't calculated. Correlations that make electrons heavier are left out."], "values": {"plasma_frequency_eV": 3.37, "rms_fermi_velocity_1e5_m_per_s": 3.5, "resistivity_times_mean_free_path_1e-16_ohm_m2": 17.7, "lowest_plasma_frequency_eV": 2.7, "highest_plasma_frequency_eV": 4.42, "resistivity_times_mean_free_path_along_best_axis_1e-16_ohm_m2": 10.1, "resistivity_times_mean_free_path_along_worst_axis_1e-16_ohm_m2": 28.3}, "structure": {"cell": {"a": 7.589, "c": 3.896}, "sites": [["Y", "3j", 0.3112, 0.0713, 0], ["Mg", "3k", 0.088, 0.663, 0.5], ["Ir", "1b", 0, 0, 0.5], ["Cu", "1c", "1/3", "2/3", 0], ["Ga", "1f", "2/3", "1/3", 0.5]], "relaxed_in": "r²SCAN", "starting_structure": "a calculated one from the Open Quantum Materials Database"}, "ground_state": {"method": "r²SCAN", "program": "dft", "energy_above_hull_meV_per_atom": 10, "magnetic_order": "none"}, "notes_on_the_results": {"notes": ["The plasma frequency is 2.70 eV in the ab plane and 4.42 along c, with a root mean square of 3.37. On their own k-mesh, these sums have 0.77 states per eV and atom at the Fermi level.", "The resistivity times λ is 28.3 × 10⁻¹⁶ Ω m² in the ab plane and 10.1 along c, with a harmonic mean of 17.7."]}, "run_times": {"this_property": ["r²SCAN single point with band energies (9 atoms, 270 k-points, bands at 56 k-points): 31 s on 4 vCPUs (AMD EPYC).", "r²SCAN single point with band energies, 2 runs (9 atoms, 270 k-points): 15 s (bands at 126 k-points) and 23 s (bands at 320 k-points) on 16 vCPUs (AMD EPYC).", "BoltzTraP2, band interpolation and Boltzmann transport, 2 runs (9 atoms, 6 bands): 8 s (56 irreducible k-points) and 8 s (126 irreducible k-points) on 4 vCPUs (AMD EPYC).", "Together these used 13 vCPU-minutes."]}}